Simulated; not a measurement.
{"property": "core-level binding energies and their shifts (XPS)", "surface": "bare NiAl(110)", "species": "GaCl3 (gallium trichloride), after a reaction on the surface. It is split into Cl2Ga (bonded to the surface's Al and Ni) and Cl (bonded to the surface's Al and Ni). Within the adsorbate 1 Ga–Cl bond opened.", "structure_from": "r²SCAN+rVV10 in our DFT code relaxed it, after a search with a learned potential. That search was for the whole adsorbate and met this product on the way, so other products may lie lower, and the barrier to it wasn't calculated. In that functional it lies at -2.20 eV from the clean slab and the free adsorbate.", "series": ["Core levels of the products of the adsorption of compounds of Ga on bare NiAl(110), changing the ligands", "Core levels of the products of the adsorption of the compounds MCl3 on bare NiAl(110), changing the central atom M", "Core levels of the products of the adsorption of GaCl3 on bare silicides and aluminides, changing the compound"], "slab": "The slab was cut from the bulk crystal, with 4 atomic layers. The lowest 2 are held at the bulk's places. Here its cell has 32 Ni, 32 Al, Ga and 3 Cl in all, on 0.92 nm², which makes 1.08 of the added species per nm².", "definition": "A binding energy is the energy that takes one electron out of that atom's core shell, with the other electrons relaxed and the nuclei held, as in the main line of an X-ray photoelectron spectrum (XPS). It counts from the Fermi level. For a shift from a gas, the clean face's work function is added. A shift is this line less the other, so that a positive one is a higher binding energy. Its initial-state part is the change in the depth of the shell's Kohn–Sham level without a hole, and its final-state part is the rest, which is negative where the hole is better screened. Satellites, multiplets and vibrations are left out.", "method": "Plane-wave PAW DFT in VASP 6.6.1, in r²SCAN, RPBE and PBEsol, all on that one structure, with a cutoff of 450 eV, real-space projectors, Gaussian smearing of 0.15 eV, a Γ-centred 3×3 mesh, and the Coulomb kernel cut off across the vacuum. The PAW files are Ni, Al_GW, Ga_d and Cl_GW. Each energy is the difference of two self-consistent total energies, with and without the hole (ΔSCF). The hole is spherical and has no spin, and the rest of the core is frozen. The runs have no spin. The electron goes to the Fermi level. Our own classical correction, for a charge and its mirror image with the calculated dipole, takes out the repulsion of the hole's periodic images. Charges are Bader's, from critic2, and count the hole's own. They're only a rough guide to a shift, since a hole makes its atom's basin swell, and the border between two atoms of one element moves easily. So a species' gain of Bader electrons overstates what the hole draws from the slab, most of all where its atom is bonded to the surface. A bond here is a distance within about 0.4 Å of the sum of two covalent radii.", "scale": "The calculation gives only differences, so each functional is made to match one measured line of each element, which no shift depends on: Ga 2p3/2 at 1116.4 eV from the Fermi level in gallium (as given by the X-Ray Data Booklet); Cl 2p3/2 at 207.39 eV in HCl gas (as given by Beach, 1985); Ni 2p3/2 at 852.8 eV from the Fermi level in NiAl (as given by Hsu et al., 1988); Al 2p3/2 at 72.7 eV from the Fermi level in aluminium (as given by Preobrajenski et al., 2021).", "known_errors": "Our lab check was on faces of metals, clean and with atoms or small molecules. r²SCAN missed 19 measured shifts of the substrate's own top atoms by 0.07 eV on average, or 20% of their mean size (RPBE by 0.06 eV and PBEsol by 0.06 eV), and by 0.1 at most, and had the right sign in 15 of the 15 of 0.2 eV or more. It missed 34 binding energies by 0.20 eV on average, or 0.05% (RPBE by 0.26 eV and PBEsol by 0.27 eV), and by 0.7 at most. In a change of those from one species or surface to another it missed by 0.29 eV, or 23% of the changes' mean size. That met our own marks. It had no case like this one, with such a species on this sort of substrate, so these values' errors may be larger. The scale of Ga and Al is set in a metallic crystal, and carries over to other materials less well. On such scales r²SCAN's binding energies of gases were off from measurements by -0.1 to +0.1 eV for Sn, -1.2 to -0.3 eV for Ti, -1.1 to -0.3 eV for Cr, +0.3 to +0.4 eV for Fe and +0.2 to +0.9 eV for Co (at most 0.3%), and no other element was tested. A distance between such a line and another element's has that error too, and shifts between like compounds should be surer. On the molecules by which we chose the PAW files, r²SCAN's shifts differed on average from those of all-electron PySCF, whose whole core relaxes, by 0.04 eV for Ga (2%; 4 molecules; 0.29 eV in the final-state part alone), 0.09 eV for Cl (3%; 7 molecules; 0.03 eV in the final-state part alone), 0.08 eV for Ni (8%; 3 molecules; 0.23 eV in the final-state part alone) and 0.15 eV for Al (6%; 6 molecules; 0.09 eV in the final-state part alone). In tests on Al, Cu or Ru, a line moved by 0.02 eV on average and 0.07 at most with the holes twice as far apart, at the same coverage (6 holes, in PBEsol); by 0.01 eV on average and 0.02 at most with a finer k-mesh (6 holes, in PBEsol); by 0.04 eV on average and 0.14 at most with a cutoff of 600 eV and exact projectors (6 holes, in r²SCAN). At the top of a tall species the holes' distance moved one by 0.11 eV. No thicker slab of a metal was tested. No shift of a surface species from a free molecule was checked against measurements, and such a one also has the error of the face's vacuum level. The lines are for this coverage, and include the field of the species in the other cells. In three PBEsol tests outside metals, a quarter of the coverage moved a line by 0.14 to 0.37 eV, or 14 to 27% of the species' change to the vacuum level. A line also depends on its structure: bonds 0.02 Å shorter moved one molecule's Hf 4f by 0.22 eV.", "not_calculated": "The lines of 1 further sort of atom in or beside the species.", "substrate": {"about": "Its own lines are of a hole in a supercell of 128 atoms of the bulk crystal, at the slab's calculated lattice. The scales' crystals have lattices of their own, so even a pure metal's line can differ a little from the one that sets its scale.", "binding_energy_eV": {"Ni 2p3/2": {"r²SCAN": 852.87, "RPBE": 852.87, "PBEsol": 852.87}, "Al 2p3/2": {"r²SCAN": 72.42, "RPBE": 72.48, "PBEsol": 72.46}}, "clean_face's_work_function_eV": {"r²SCAN": 4.83, "RPBE": 4.62, "PBEsol": 4.81}, "work_function_with_the_species_in_r²SCAN_eV": 5.26}, "lines": [{"line": "Ga 2p3/2", "atom": "Ga1", "which_is": "Ga in Cl2Ga, bonded to 2 Cl, and to 2 Ni of the surface", "atoms_like_it_with_itself": 1, "bond_lengths_ang": {"Cl": [2.14, 2.34], "surface Ni": [2.25, 2.78]}, "height_over_the_clean_face's_outermost_heavy_atom_ang": 1.9, "binding_energy_eV": {"r²SCAN": 1117.2, "RPBE": 1117.13, "PBEsol": 1117.1}, "in_r²SCAN": {"bader_charge_without_and_with_the_hole_e": [0.85, 0.79], "species'_gain_of_bader_electrons_with_the_hole": 0.99, "correction_for_the_hole's_images_already_included_eV": -0.01}}, {"line": "Cl 2p3/2", "atom": "Cl2", "which_is": "Cl, bonded to Al and 2 Ni of the surface", "atoms_like_it_with_itself": 1, "bond_lengths_ang": {"surface Al": [2.31], "surface Ni": [2.45, 2.47]}, "height_over_the_clean_face's_outermost_heavy_atom_ang": 1.7, "binding_energy_eV": {"r²SCAN": 198.9, "RPBE": 198.93, "PBEsol": 198.98}, "in_r²SCAN": {"bader_charge_without_and_with_the_hole_e": [-0.71, -0.14], "species'_gain_of_bader_electrons_with_the_hole": 0.49, "correction_for_the_hole's_images_already_included_eV": -0.01}}, {"line": "Cl 2p3/2", "atom": "Cl3", "which_is": "Cl in Cl2Ga, bonded to Ga, and to Al of the surface", "atoms_like_it_with_itself": 1, "bond_lengths_ang": {"Ga": [2.34], "surface Al": [2.42]}, "height_over_the_clean_face's_outermost_heavy_atom_ang": 2.6, "binding_energy_eV": {"r²SCAN": 198.61, "RPBE": 198.64, "PBEsol": 198.66}, "in_r²SCAN": {"bader_charge_without_and_with_the_hole_e": [-0.71, -0.07], "species'_gain_of_bader_electrons_with_the_hole": 0.57, "correction_for_the_hole's_images_already_included_eV": -0.04}}, {"line": "Cl 2p3/2", "atom": "Cl4", "which_is": "Cl in Cl2Ga, bonded to Ga", "atoms_like_it_with_itself": 1, "bond_lengths_ang": {"Ga": [2.14]}, "height_over_the_clean_face's_outermost_heavy_atom_ang": 3.7, "binding_energy_eV": {"r²SCAN": 198.5, "RPBE": 198.54, "PBEsol": 198.54}, "in_r²SCAN": {"bader_charge_without_and_with_the_hole_e": [-0.56, 0.05], "species'_gain_of_bader_electrons_with_the_hole": 0.7, "correction_for_the_hole's_images_already_included_eV": -0.13}}, {"line": "Ni 2p3/2", "atom": "Ni5", "which_is": "surface Ni bonded to 6 Al and 4 Ni, and to Cl and Ga of the species", "atoms_like_it_with_itself": 1, "bond_lengths_ang": {"Al": [2.38, 2.47, 2.5, 2.51, 2.59, 2.63], "Ni": [2.76, 2.78, 2.81, 3.0], "species Cl": [2.47], "species Ga": [2.78]}, "height_over_the_clean_face's_outermost_heavy_atom_ang": -0.1, "binding_energy_eV": {"r²SCAN": 852.54, "RPBE": 852.54, "PBEsol": 852.54}, "shifts": [{"from": "the substrate's own line", "eV": {"r²SCAN": -0.33, "RPBE": -0.34, "PBEsol": -0.33}, "initial-state_part_in_r²SCAN_eV": -0.38, "final-state_part_in_r²SCAN_eV": 0.05}], "in_r²SCAN": {"bader_charge_without_and_with_the_hole_e": [-1.26, -0.51], "correction_for_the_hole's_images_already_included_eV": 0.0}}, {"line": "Al 2p3/2", "atom": "Al6", "which_is": "surface Al bonded to 6 Ni and 3 Al, and to Cl of the species", "atoms_like_it_with_itself": 1, "bond_lengths_ang": {"Ni": [2.44, 2.46, 2.5, 2.59, 2.62, 2.63], "Al": [2.88, 2.88, 2.99], "species Cl": [2.42]}, "height_over_the_clean_face's_outermost_heavy_atom_ang": 0.2, "binding_energy_eV": {"r²SCAN": 72.94, "RPBE": 72.97, "PBEsol": 72.95}, "shifts": [{"from": "the substrate's own line", "eV": {"r²SCAN": 0.51, "RPBE": 0.49, "PBEsol": 0.5}, "initial-state_part_in_r²SCAN_eV": 0.62, "final-state_part_in_r²SCAN_eV": -0.11}], "in_r²SCAN": {"bader_charge_without_and_with_the_hole_e": [1.77, 0.3], "correction_for_the_hole's_images_already_included_eV": 0.0}}, {"line": "Ni 2p3/2", "atom": "Ni7", "which_is": "surface Ni bonded to 6 Al and 4 Ni, and to Ga of the species", "atoms_like_it_with_itself": 1, "bond_lengths_ang": {"Al": [2.41, 2.42, 2.47, 2.49, 2.52, 2.59], "Ni": [2.76, 2.78, 2.78, 2.82], "species Ga": [2.25]}, "height_over_the_clean_face's_outermost_heavy_atom_ang": -0.2, "binding_energy_eV": {"r²SCAN": 853.15, "RPBE": 853.1, "PBEsol": 853.09}, "shifts": [{"from": "the substrate's own line", "eV": {"r²SCAN": 0.27, "RPBE": 0.23, "PBEsol": 0.22}, "initial-state_part_in_r²SCAN_eV": 0.23, "final-state_part_in_r²SCAN_eV": 0.04}], "in_r²SCAN": {"bader_charge_without_and_with_the_hole_e": [-1.69, -0.91], "correction_for_the_hole's_images_already_included_eV": 0.0}}, {"line": "Ni 2p3/2", "atom": "Ni8", "which_is": "surface Ni bonded to 6 Al and 4 Ni, and to Cl of the species", "atoms_like_it_with_itself": 1, "bond_lengths_ang": {"Al": [2.37, 2.43, 2.45, 2.51, 2.53, 2.61], "Ni": [2.79, 2.81, 2.84, 3.0], "species Cl": [2.45]}, "height_over_the_clean_face's_outermost_heavy_atom_ang": -0.1, "binding_energy_eV": {"r²SCAN": 852.42, "RPBE": 852.42, "PBEsol": 852.43}, "shifts": [{"from": "the substrate's own line", "eV": {"r²SCAN": -0.45, "RPBE": -0.45, "PBEsol": -0.44}, "initial-state_part_in_r²SCAN_eV": -0.45, "final-state_part_in_r²SCAN_eV": 0.0}], "in_r²SCAN": {"bader_charge_without_and_with_the_hole_e": [-1.4, -0.63], "correction_for_the_hole's_images_already_included_eV": 0.0}}], "agreement_of_the_functionals": {"shifts_whose_sign_they_agree_on": 4, "shifts_whose_sign_they_disagree_on": 0, "their_mean_span": "0.02 eV, or 6% of the shifts' mean size"}, "clean_face's_top_atoms'_binding_energies_in_r²SCAN_eV": ["Al bonded to 6 Ni and 4 Al, 0.0 Å deep: 72.25", "Ni bonded to 6 Al and 4 Ni, 0.2 Å deep: 852.50", "Al bonded to 8 Ni and 6 Al, 2.1 Å deep: 72.27", "Ni bonded to 8 Al and 6 Ni, 2.1 Å deep: 852.83"], "structure": {"about": "In Å, with z along the outward normal. The atoms with lines are numbered, and the rest of the species and the slab's nearest atoms follow.", "cell_ang": [[11.43, 0.0, 0.0], [-5.715, 8.082, 0.0], [0.0, 0.0, 20.0]], "atoms": ["Ga1 0.00 0.00 0.00", "Cl2 -3.42 -0.47 -0.19", "Cl3 -0.60 2.17 0.66", "Cl4 -0.18 -1.17 1.78", "Ni5 -1.89 0.11 -2.04", "Al6 -0.57 2.22 -1.75", "Ni7 0.87 0.09 -2.07", "Ni8 -4.90 0.13 -2.06", "Al -3.42 -2.02 -1.91", "Al -6.28 0.11 -3.99", "Al -0.56 0.10 -4.02", "Al 2.30 0.12 -4.02", "Al -3.41 0.11 -3.98", "Ni 0.87 4.15 -2.14", "Al -6.30 2.13 -1.90", "Ni -2.02 4.17 -2.14", "Al 2.30 -1.93 -1.91", "Al 2.31 2.13 -1.92", "Al -6.32 -1.93 -1.94", "Al -0.54 -2.00 -1.98", "Al -3.43 2.19 -1.99", "Ni -1.96 2.11 -3.96", "Ni 0.84 2.12 -3.98", "Ni 0.88 -1.89 -4.02", "Ni -4.85 2.12 -4.02", "Ni -2.01 -1.91 -3.99", "Ni -4.83 -1.90 -4.00", "Ni 3.70 0.10 -2.10", "Al -0.57 4.16 -4.03"]}, "run_times": ["the ground state of a slab in VASP, in PBEsol and then RPBE and then r²SCAN (68 atoms): 1,167 s on 16 vCPUs (AMD EPYC).", "a core hole of a slab in VASP, in PBEsol and then RPBE and then r²SCAN, 8 runs (68 atoms): 695 to 1,843 s each on 16 vCPUs (AMD EPYC, Intel Xeon)."]}